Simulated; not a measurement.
{"formula": "NaScGe2Cl8", "space_group": "P-1", "property": "refractive index and optical absorption", "method": {"name": "r²SCAN+rVV10 by independent particles, moved to HSE06's gap, without excitons, local fields, phonons or spin–orbit coupling", "program": "dft", "known_error": "In our tests on 54 crystals with direct gaps over 1.2 eV, it missed the refractive index measured below the gap by 3% on average, while Abbe numbers were about a quarter too high, and absorption near the edge was often only half the measured."}, "notes": ["Local fields would lower the index and the absorption most for light polarised perpendicular to its layers. In our tests on four layered semiconductors, that index less the one within the layers was 0.2 to 0.6 too high, so a large birefringence may be half the real one, and a small one many times too small or of the wrong sign.", "The onsets share the error of HSE06's gap. In our tests on 31 oxides and halides of Zn, Cd, Ga, In, Ge, Sn or Sb, HSE06's gap was nearly always narrower than the measured one, by 0.55 eV on average.", "Coordinates of k are in the reciprocal axes of the conventional cell.", "The remaining notes are on the crystal's structure and ground state.", "The gap of a halide in r²SCAN+rVV10 is typically 25 to 35% too narrow, by our tests."], "values": {"refractive_index_at_long_wavelengths": 1.93, "electronic_permittivity": 3.74, "refractive_index_at_589_nm": 2.0, "refractive_index_at_589_nm_by_polarisation": {"at 48° from a": 1.93, "at 30° from b": 2.01, "at 42° from a": 2.05}, "birefringence_at_long_wavelengths": 0.096, "birefringence_at_589_nm": 0.119, "abbe_number": 20, "onset_of_direct_absorption_at_1_per_μm_eV": 4.05, "onset_above_band_gap_eV": 0.06, "onset_of_direct_absorption_at_10_per_μm_eV": 4.28, "direct_absorption_at_589_nm_per_μm": 0, "efficiency_of_an_ideal_solar_cell_0.5_μm_thick_by_direct_absorption_percent": 0.0}, "structure": {"cell": {"a": 5.895, "b": 6.716, "c": 7.819, "alpha": 92.37, "beta": 93.9, "gamma": 92.91}, "sites": [["Na", "1a", 0, 0, 0], ["Sc", "1b", 0, 0, 0.5], ["Ge", "2i", 0.4789, 0.5671, 0.2539], ["Cl", "2i", 0.2156, 0.1756, 0.2912], ["Cl", "2i", 0.2113, 0.6894, 0.4563], ["Cl", "2i", 0.2866, 0.1084, 0.7467], ["Cl", "2i", 0.2601, 0.6506, 0.0166]], "relaxed_in": "r²SCAN+rVV10", "starting_structure": "a calculated one from the Alexandria database"}, "ground_state": {"method": "r²SCAN+rVV10", "program": "dft", "energy_above_hull_meV_per_atom": 41, "magnetic_order": "none"}, "notes_on_the_results": {"notes": ["Every transition is moved up by 0.85 eV, which makes the least direct gap 4.04 eV, as in HSE06. The band gap in HSE06 is 3.99 eV, and without phonons nothing is absorbed between the two.", "The transition across r²SCAN+rVV10's least direct gap, at the zone-boundary point k = (0.5, 0, −0.5), is allowed: its Kane energy 2|p|²/m is 1.09 eV, as a mean over polarisations.", "Some polarisation reaches 1 per μm at 4.04 eV, and at 4.34 eV all of them do, a spread of 0.30 eV. The first polarisation lies at 31° from b and the last at 28° from c, 87° apart.", "Up to 11 eV, the mean ε₂, smoothed by 0.1 eV, has peaks of 3.0 at 4.5 eV, 4.9 at 5.6 eV and 5.8 at 7.0 eV."]}, "run_times": {"this_property": ["HSE06 single point with band energies (12 atoms, 20 k-points, bands at 9 k-points): 25 s on 16 vCPUs (Intel Xeon).", "r²SCAN+rVV10 single point with independent-particle optics (12 atoms, 60 k-points, 114 bands, k·p interpolation between the k-points): 23 s on 16 vCPUs (AMD EPYC).", "r²SCAN+rVV10 single point with independent-particle optics (12 atoms, 60 k-points, 1 k-point for the optics, 30 empty bands): 14 s on 16 vCPUs (Intel Xeon).", "Together these used 17 vCPU-minutes."]}}